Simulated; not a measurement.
{"formula": "Ge3N4", "space_group": "Fd-3m", "property": "the volume at which its energy is least, and the bulk modulus", "method": {"name": "AFQMC on the volume, starting from the crystal as relaxed in r²SCAN", "program": "Our DFT code; VASP 6.6.1", "by_quantity": ["bulk modulus: AFQMC, under hydrostatic pressure; in a supercell of 14 atoms, carried to the infinite crystal by the RPA", "volume: AFQMC; in a supercell of 14 atoms, carried to the infinite crystal by the RPA"], "in_general": "Auxiliary-field quantum Monte Carlo (AFQMC), without a constraint, in a supercell of up to 168 electrons, carried to the infinite crystal by Hartree–Fock and the random-phase approximation (RPA). It takes three volumes, without vibrations. For twelve simple crystals its volumes lay 0.9% above the measurements in Goldzak et al. (2022) on average, and r²SCAN's 1.2%. Its bulk moduli missed by 2% (at most 8%), and r²SCAN's by 3%. Our DFT code does the random walk, with harder atomic datasets than a ground state's, at their own cutoff. VASP gives Hartree–Fock and the RPA. Our own scripts choose the supercells, extrapolate in the basis and the k-mesh, and add the parts.", "caveats": ["Our DFT code calculated the energy by auxiliary-field quantum Monte Carlo (AFQMC) at 8.96, 9.90 and 10.94 Å³ per atom, in a supercell of 14 atoms at one k-point, with a basis made from PBEsol's orbitals. VASP carried it to the infinite crystal by the random-phase approximation (RPA) on Hartree–Fock orbitals. At each volume, r²SCAN relaxed the atoms.", "The errors are judged from the walk's noise, and from our tests on other crystals against measurements and in larger supercells."]}, "notes": ["Our DFT code calculated the energy by auxiliary-field quantum Monte Carlo (AFQMC) at 8.96, 9.90 and 10.94 Å³ per atom, in a supercell of 14 atoms at one k-point, with a basis made from PBEsol's orbitals. VASP carried it to the infinite crystal by the random-phase approximation (RPA) on Hartree–Fock orbitals. At each volume, r²SCAN relaxed the atoms.", "The errors are judged from the walk's noise, and from our tests on other crystals against measurements and in larger supercells. The curve's shape is r²SCAN's: the volume takes only its slope from AFQMC, and the bulk modulus its curvature too."], "values": {"volume_by_AFQMC_in_Å³_per_atom": 9.91, "correction_by_AFQMC_to_the_volume_in_%": 0.1, "bulk_modulus_by_AFQMC_in_GPa": 255}, "structure": {"origin_choice": 2, "cell": {"a": 8.215}, "sites": [["Ge", "8a", 0.125, 0.125, 0.125], ["Ge", "16d", 0.5, 0.5, 0.5], ["N", "32e", 0.2581, 0.2581, 0.2581]], "relaxed_in": "r²SCAN", "starting_structure": "a calculated one from the Materials Project"}, "notes_on_the_results": {"notes": ["Volume by AFQMC: 9.91 ± 0.11 Å³ per atom, with the atoms at rest, which is 0.1% larger than r²SCAN's 9.90. That makes a = 8.218 ± 0.028 Å. The difference is no more than the error, so it doesn't settle which volume is the larger.", "Bulk modulus by AFQMC: 255 ± 17 GPa, at that volume. On the same path r²SCAN gives 245 GPa, at its own volume.", "From the smallest volume to the largest, AFQMC's energy changes by −17 meV per atom, and r²SCAN's by −14. Of AFQMC's, Hartree–Fock gives 76, the RPA's correlation −3 and the walk −90.", "Found in the same way, and set against r²SCAN's, the volume with Hartree–Fock alone is about 3% smaller, and with the RPA on Hartree–Fock orbitals it is about 3% smaller."], "on_the_method": {"uncertainty_of_the_calculation": {"bulk modulus": "17 GPa", "volume": "0.11 Å³ per atom"}}}, "run_times": {"this_calculation": ["Our DFT code, PBEsol ground state (14 atoms, 3×3×3 k-mesh): 4 s on 4 vCPUs (AMD EPYC).", "Our DFT code, r²SCAN relaxation in a fixed cell, 2 runs (14 atoms, 7×7×7 k-mesh): 16 s (3 steps) and 22 s (1 step) on 4 vCPUs (AMD EPYC).", "Our DFT code, r²SCAN relaxation in a fixed cell (14 atoms, 7×7×7 k-mesh, 3 steps): 5 s on 16 vCPUs (AMD EPYC).", "Our DFT code, free-projection AFQMC energy with its PBEsol orbitals, 3 runs (14 atoms, 1 k-point, 64 correlated electrons, 208 orbitals): from 6.1 min (statistical error of 0.7 meV per atom) to 9.3 min (statistical error of 0.8 meV per atom) on 32 vCPUs, summing to 24 min."]}}